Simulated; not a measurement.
{"subject": "GaN with S on 2.08% of the N sites (9.2×10²⁰ cm⁻³)", "series": ["Dopants on 2.08% of the N sites of GaN (9.2×10²⁰ cm⁻³)", "S on N in GaN"], "host": {"name": "GaN", "space_group": "P6_3mc", "conventional_vectors_ang": {"a": [1.592, 2.757, 0.0], "b": [1.592, -2.757, 0.0], "c": [0.0, 0.0, -5.184]}, "about": "Its lattice was relaxed beforehand in our DFT code, with r²SCAN.", "conduction_edge_at": "Γ", "valence_edge_at": "Γ"}, "cell": {"about": "One neutral dopant in a periodic cell with the undoped lattice, so the dopants form an ordered array, all of them substitutional, with no pairs, clusters or compensating defects. It doesn't show whether so much can be dissolved, or how much of it would be active in a real sample. In particular, one neutral dopant can't form a negative DX centre by taking another's electron.", "formula": "Ga48N47S", "nearest_dopants_apart_ang": 10.4, "vectors_ang": [[0.0, 0.0, 10.369], [0.0, 11.029, 0.0], [-9.552, 5.515, 0.0]]}, "structure": {"method": "r²SCAN in VASP 6.6.1 (our patched build), on a k-mesh of 3×3×3, through Γ, with our own optimiser. PBEsol first relaxed 6 starts with no symmetry in a cell of 72 atoms: the dopant on its site, with its neighbours moved out or in, with a bond broken in either of two ways, and shaken. r²SCAN then relaxed the lowest few there, each with the symmetry that it nearly had, and the best once more with no symmetry and a bond stretched. The lowest, and up to three others that might be lower at this concentration, were then relaxed in this cell. A form with less symmetry is taken only if it's lower by about 0.03 eV. In r²SCAN, a dopant whose valence differs from the replaced atom's began with a moment, and unless one is given lost it, or was lower without it. A hybrid's own relaxation, which wasn't run, might trap a carrier that this leaves free.", "site": "N site, beside 4 Ga", "point_group": "3m", "keeps_the_site's_symmetry": true, "dopant's_move_ang": 0.02, "bonds_ang": ["Ga 2.251", "Ga 2.251", "Ga 2.251", "Ga 2.267"], "the_replaced_atom's_bonds_ang": ["Ga 1.946", "Ga 1.946", "Ga 1.946", "Ga 1.954"], "atoms_near_the_dopant_ang": ["S 0.000 0.000 0.000", "Ga 0.000 2.119 0.760", "Ga -1.835 -1.060 0.760", "Ga 1.835 -1.059 0.760", "Ga 0.000 0.000 -2.267", "N 0.000 1.875 -2.629", "N -1.624 -0.937 -2.629", "N 1.624 -0.937 -2.629", "N -1.616 2.804 0.014", "N 3.236 -0.003 0.014", "N 1.616 2.804 0.014", "N -1.621 -2.801 0.014", "N -3.236 -0.003 0.014", "N 1.621 -2.801 0.014", "Ga 0.000 0.000 3.237", "N 0.000 1.870 2.660", "N -1.619 -0.935 2.660", "N 1.619 -0.935 2.660", "Ga 3.181 1.837 0.662", "Ga 0.000 -3.673 0.662", "Ga -3.181 1.837 0.662", "Ga -1.592 2.767 -1.945", "Ga 3.193 -0.005 -1.945", "Ga 1.592 2.767 -1.945", "Ga -1.601 -2.763 -1.945", "Ga -3.193 -0.005 -1.945", "Ga 1.601 -2.763 -1.945"]}, "lattice_strain": {"method": "r²SCAN in VASP 6.6.1 (our patched build): the doped cell's stress, less the undoped cell's and corrected for the plane waves' cutoff and the forces left on its atoms, over the host's stiffness. This is the strain that would free the cell, to first order, averaged over the dopant's orientations. It includes the free carriers' own effect. The bands below are at the undoped lattice, and the gap's further change is the undoped host's under this strain, in r²SCAN.", "known_error": "Against measured lattices, for 17 dopants in Si, Ge, diamond, GaAs, GaSb and two oxides, the median error in the strain over the dopants' density was 0.25 Å³, or 9%, with every sign right, which passed our check. In those oxides, Nb's in SrTiO₃ was 1% too large, and Sn's in In₂O₃ 37% too small. It has no layered host.", "mean_linear_strain_percent": 0.537, "by_axis_percent": {"across c": 0.487, "along c": 0.637}, "linear_strain_over_the_dopants'_density_ang3": 5.87, "gap's_further_change_eV": -0.117}, "bands": {"method": "Each method is a self-consistent run in VASP 6.6.1 (our patched build) on the structure above, with a Gaussian smearing of 0.08 eV and no spin–orbit coupling. Our own script unfolds its orbitals by projecting them on the host's Bloch states. A doped cell's band edge is where most of the weight of the host's edge state has gone, so the dopant's own states may lie in the gap beyond it. Where the dopant splits degenerate states, an edge or valley is the mean of those that fold onto one k-point of the cell. Changes are from the same cell with no dopant, and an edge's own shift is against the mean potential at the cores of the host's atoms beyond the dopant's neighbours. A share on an atom is that of the weight within all the atoms' spheres. Carriers count as free where over half of their orbital (or 35%, if that gives a whole number of them) lies on the host's few states nearest the edge, or nearly all on its nearest dozen, and the edge itself holds some. Two filled orbitals that share one such state evenly count as one. The plane waves reach 430 eV, with the PAW files Ga_d_GW, N_GW and S_GW. The undoped host's Fermi surface for that many carriers comes from fine k-meshes of its primitive cell, in the same method, at 0 K, and gives the rigid bands' values. The unfolded band's shift and slope at one pair of k-points then give the values with the dopant, and those with the same carriers in a uniform background in its place. Those points lie away from the array's Bragg planes, on HSE06's surface for the nearest of 0.5, 1, 2 or 3 carriers in the cell. An ordered array also slows an orbital just by mixing in the host's states that it folds nearby, as a random alloy wouldn't. So the slope is divided by that which the same mixture of up to 14 of the nearest would have in the rigid bands. The Fermi level and the edges keep the array's repulsion between those states, except among nearly level ones, whose mean is taken. The optical mass is ne²/ε₀ωp², with ωp unscreened, so a measured plasma edge lies lower by about √ε∞. It has no enhancement by phonons. None of these functionals has the carriers' dynamical screening, which narrows a real doped crystal's gap, and only the hybrid has part of their exchange. The absorption edge is the lowest vertical transition that the carriers don't block, whether or not it's allowed, with no excitons or band tails. The band that holds no carriers is taken to shift as its edge does. The array folds host states near the conduction edge onto each other, and the dopant's self-consistent potential mixes them. The scattering potential is the root-mean-square matrix element between those that first become nearly level, about 1.21 eV from the edge and 0.61 Å⁻¹ apart, times the cell's volume. Where a second band is nearly level at the same wavevector, the mean includes the element with it too, which may be zero by symmetry. In the Born approximation the rate of scattering between them goes as its square. It isn't a mobility, and says nothing of scattering between other states. It's left out where the dopant mixes them strongly with further levels.", "known_error": "The masses missed our check against measured plasma energies: for 10 pairs of host and dopant, HSE06's median error was 32%, and the meta-GGAs' 19 to 34%. In HSE06, Mo in In₂O₃ got no mass, and counts as a miss. P in Ge was within 1%, Sn in In₂O₃ about 10% too light, C in GaAs 45% too heavy, and Nb in SrTiO₃ 65% too light. Two labs' masses for Al in ZnO themselves differ by a factor of 1.8. The rise of the absorption edge, or of the Fermi level over the valence edge, missed our check: for 10 donors in oxides and GaN, HSE06's was always above the measured one, by a median of 0.24 eV, or 82%, and the meta-GGAs' by 0.23 to 0.29 eV. It had the right order in 39 of the 41 pairs of one lab's samples that differ by over 0.05 eV. The gap's narrowing by carriers missed our check: for Si in β-Ga₂O₃ and Zn in GaAs, HSE06 gave only about 12% of that inferred from measurements, and the meta-GGAs about 5%. In our tests on F in ZnO and Al in Si, a cutoff of 620 eV with finer grids moved the meta-GGAs' change of gap, Fermi level and mass by at most 1%. For Al in 54 atoms of Si, a finer k-mesh moved HSE06's by 3%, 1% and under 1%. The array's shape matters. For 147 dopants in two shapes of cell, scaled to one concentration, r²SCAN's change of gap differed by a median of 0.012 eV (28% of it), and for one in ten by over 0.04 eV, or more than its own size. Between two shapes of cell, for 120 donors and acceptors in r²SCAN, the dopant's effect on the Fermi level differed by a median of 0.006 eV (2% of its depth), and for one in ten by over 0.04 eV (9%). Its effect on the mass differed by under 4% of the mass for nine in ten.", "HSE06, a screened hybrid": {"k_mesh": "2×2×2, shifted off Γ", "spin": "It was run without spin.", "outcome": "Each dopant gives 1 free electron to the host's conduction band, or 9.2×10²⁰ cm⁻³.", "undoped_gap_eV": 3.197, "gap_change_eV": -0.063, "conduction_edge": {"shift_eV": -0.097, "weight_kept_percent": 98, "on_the_dopant_percent": 0.8}, "valence_edge": {"shift_eV": -0.033, "weight_kept_percent": 99, "on_the_dopant_percent": 1.1}, "free_electrons": {"with_the_dopant": {"fermi_level_above_the_conduction_edge_eV": 1.169, "fermi_level_above_the_valence_edge_eV": 4.302, "absorption_edge's_rise_eV": 1.267, "optical_mass_in_electron_masses": 0.402, "unscreened_plasma_energy_eV": 1.77}, "undoped_in_a_uniform_background": {"gap_change_eV": -0.102, "fermi_level_above_the_conduction_edge_eV": 1.187, "absorption_edge's_rise_eV": 1.246, "optical_mass_in_electron_masses": 0.398, "unscreened_plasma_energy_eV": 1.78}, "undoped_with_rigid_bands": {"fermi_level_above_the_conduction_edge_eV": 1.159, "absorption_edge's_rise_eV": 1.32, "optical_mass_in_electron_masses": 0.406, "optical_mass_by_axis": {"across c": 0.423, "along c": 0.375}, "unscreened_plasma_energy_eV": 1.76, "states_at_the_fermi_level_per_eV_cm3": 1.6e+21}}, "band_at_the_fermi_surface": {"slope_over_the_undoped_band's": 1.01, "with_only_the_seven_nearest_put_down_to_the_array": 1.01, "with_the_array's_own_slowing": 1.0, "weight_kept_percent": 97, "on_the_dopant_percent": 0.7, "mostly_in_its_shell": "s", "on_the_replaced_atom_when_undoped_percent": 1.4}, "scattering_potential_for_electrons_eV_ang3": 44.0}, "r²SCAN, a meta-GGA": {"k_mesh": "3×3×3, through Γ", "spin": "It was run without spin.", "outcome": "Each dopant gives 1 free electron to the host's conduction band, or 9.2×10²⁰ cm⁻³.", "undoped_gap_eV": 2.326, "gap_change_eV": 0.022, "conduction_edge": {"shift_eV": -0.009, "weight_kept_percent": 98, "on_the_dopant_percent": 0.7}, "valence_edge": {"shift_eV": -0.031, "weight_kept_percent": 98, "on_the_dopant_percent": 1.0}, "free_electrons": {"with_the_dopant": {"fermi_level_above_the_conduction_edge_eV": 1.158, "fermi_level_above_the_valence_edge_eV": 3.507, "absorption_edge's_rise_eV": 1.334, "optical_mass_in_electron_masses": 0.423, "unscreened_plasma_energy_eV": 1.73}, "undoped_in_a_uniform_background": {"gap_change_eV": -0.017, "fermi_level_above_the_conduction_edge_eV": 1.177, "absorption_edge's_rise_eV": 1.313, "optical_mass_in_electron_masses": 0.419, "unscreened_plasma_energy_eV": 1.74}, "undoped_with_rigid_bands": {"fermi_level_above_the_conduction_edge_eV": 1.173, "absorption_edge's_rise_eV": 1.326, "optical_mass_in_electron_masses": 0.42, "optical_mass_by_axis": {"across c": 0.437, "along c": 0.388}, "unscreened_plasma_energy_eV": 1.73, "states_at_the_fermi_level_per_eV_cm3": 1.7e+21}, "rigid_bands'_change_with_spin_orbit_coupling": {"fermi_level's_depth_eV": 0.0, "optical_mass_percent": 0}}, "band_at_the_fermi_surface": {"slope_over_the_undoped_band's": 0.99, "with_only_the_seven_nearest_put_down_to_the_array": 0.99, "with_the_array's_own_slowing": 0.98, "weight_kept_percent": 97, "on_the_dopant_percent": 0.7, "mostly_in_its_shell": "s", "on_the_replaced_atom_when_undoped_percent": 1.4}, "scattering_potential_for_electrons_eV_ang3": 35.0}, "TASK, a meta-GGA made for band gaps": {"k_mesh": "3×3×3, through Γ", "spin": "It was run without spin.", "outcome": "Each dopant gives 1 free electron to the host's conduction band, or 9.2×10²⁰ cm⁻³.", "undoped_gap_eV": 2.979, "gap_change_eV": 0.009, "conduction_edge": {"shift_eV": -0.025, "weight_kept_percent": 98, "on_the_dopant_percent": 0.7}, "valence_edge": {"shift_eV": -0.034, "weight_kept_percent": 98, "on_the_dopant_percent": 1.0}, "free_electrons": {"with_the_dopant": {"fermi_level_above_the_conduction_edge_eV": 1.141, "fermi_level_above_the_valence_edge_eV": 4.129, "absorption_edge's_rise_eV": 1.306, "optical_mass_in_electron_masses": 0.409, "unscreened_plasma_energy_eV": 1.76}, "undoped_in_a_uniform_background": {"gap_change_eV": -0.034, "fermi_level_above_the_conduction_edge_eV": 1.161, "absorption_edge's_rise_eV": 1.284, "optical_mass_in_electron_masses": 0.405, "unscreened_plasma_energy_eV": 1.77}, "undoped_with_rigid_bands": {"fermi_level_above_the_conduction_edge_eV": 1.155, "absorption_edge's_rise_eV": 1.311, "optical_mass_in_electron_masses": 0.406, "optical_mass_by_axis": {"across c": 0.425, "along c": 0.373}, "unscreened_plasma_energy_eV": 1.76, "states_at_the_fermi_level_per_eV_cm3": 1.6e+21}}, "band_at_the_fermi_surface": {"slope_over_the_undoped_band's": 0.99, "with_only_the_seven_nearest_put_down_to_the_array": 0.99, "with_the_array's_own_slowing": 0.98, "weight_kept_percent": 96, "on_the_dopant_percent": 0.6, "mostly_in_its_shell": "s", "on_the_replaced_atom_when_undoped_percent": 1.3}, "scattering_potential_for_electrons_eV_ang3": 44.0}, "LAK, a meta-GGA made for gaps and bonding": {"k_mesh": "3×3×3, through Γ", "spin": "It was run without spin.", "outcome": "Each dopant gives 1 free electron to the host's conduction band, or 9.2×10²⁰ cm⁻³.", "undoped_gap_eV": 2.7, "gap_change_eV": 0.024, "conduction_edge": {"shift_eV": -0.008, "weight_kept_percent": 98, "on_the_dopant_percent": 0.7}, "valence_edge": {"shift_eV": -0.032, "weight_kept_percent": 98, "on_the_dopant_percent": 0.9}, "free_electrons": {"with_the_dopant": {"fermi_level_above_the_conduction_edge_eV": 1.119, "fermi_level_above_the_valence_edge_eV": 3.843, "absorption_edge's_rise_eV": 1.295, "optical_mass_in_electron_masses": 0.423, "unscreened_plasma_energy_eV": 1.73}, "undoped_in_a_uniform_background": {"gap_change_eV": -0.016, "fermi_level_above_the_conduction_edge_eV": 1.137, "absorption_edge's_rise_eV": 1.273, "optical_mass_in_electron_masses": 0.419, "unscreened_plasma_energy_eV": 1.74}, "undoped_with_rigid_bands": {"fermi_level_above_the_conduction_edge_eV": 1.134, "absorption_edge's_rise_eV": 1.285, "optical_mass_in_electron_masses": 0.419, "optical_mass_by_axis": {"across c": 0.436, "along c": 0.389}, "unscreened_plasma_energy_eV": 1.74, "states_at_the_fermi_level_per_eV_cm3": 1.7e+21}}, "band_at_the_fermi_surface": {"slope_over_the_undoped_band's": 0.99, "with_only_the_seven_nearest_put_down_to_the_array": 0.99, "with_the_array's_own_slowing": 0.98, "weight_kept_percent": 97, "on_the_dopant_percent": 0.7, "mostly_in_its_shell": "s", "on_the_replaced_atom_when_undoped_percent": 1.3}, "scattering_potential_for_electrons_eV_ang3": 37.0}, "agreement": "The methods agree on the number of free carriers. At the undoped lattice the gap narrows in HSE06, and widens in r²SCAN and LAK, and changes by no more than 0.01 eV in TASK. Against the rigid bands', the optical mass changes by no more than 8% in HSE06, r²SCAN, TASK and LAK."}, "run_times": ["PBEsol relaxation of a doped cell in VASP, 6 runs (72 atoms): 178 to 315 s each on 8 vCPUs (AMD EPYC, Intel Xeon).", "r²SCAN relaxation of a doped cell in VASP, 4 runs (72 to 96 atoms): 967 to 3,251 s each on 32 vCPUs (AMD EPYC).", "r²SCAN bands of the doped cell in VASP (96 atoms): 675 s on 32 vCPUs (Intel Xeon).", "r²SCAN bands of the undoped cell in VASP (96 atoms): 757 s on 32 vCPUs (AMD EPYC).", "r²SCAN bands of the undoped cell with carriers in a uniform background in VASP (96 atoms): 861 s on 32 vCPUs (AMD EPYC).", "TASK bands of the doped cell in VASP (96 atoms): 941 s on 32 vCPUs (Intel Xeon).", "TASK bands of the undoped cell in VASP (96 atoms): 1,838 s on 32 vCPUs (AMD EPYC).", "TASK bands of the undoped cell with carriers in a uniform background in VASP (96 atoms): 839 s on 32 vCPUs (AMD EPYC).", "LAK bands of the doped cell in VASP (96 atoms): 866 s on 32 vCPUs (AMD EPYC).", "LAK bands of the undoped cell in VASP (96 atoms): 771 s on 32 vCPUs (AMD EPYC).", "LAK bands of the undoped cell with carriers in a uniform background in VASP (96 atoms): 876 s on 32 vCPUs (AMD EPYC).", "HSE06 bands of the doped cell in VASP (96 atoms): 6,618 s on 32 vCPUs (AMD EPYC).", "HSE06 bands of the undoped cell in VASP (96 atoms): 7,916 s on 32 vCPUs (AMD EPYC).", "HSE06 bands of the undoped cell with carriers in a uniform background in VASP (96 atoms): 8,756 s on 32 vCPUs (AMD EPYC).", "r²SCAN stress of the doped cell in VASP (96 atoms): 1,267 s on 32 vCPUs (AMD EPYC).", "r²SCAN stress of the undoped cell in VASP (96 atoms): 964 s on 32 vCPUs (AMD EPYC)."]}